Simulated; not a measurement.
{"formula": "La6RhSb2", "space_group": "P-62m", "property": "magnetic ground state among collinear orders", "method": {"name": "r²SCAN+rVV10", "program": "dft", "known_error": "On metals with no moment on V to Ni or in an f shell in our tests, it told rightly whether a magnet has a net moment or is an antiferromagnet in 4 of 7, gave moments to 7 of 18 that have no magnetic order, and made weak magnets' moments several times too large. Its competing phases and elements may have used any of our builds. Put on one zero, their energies agreed within 0.13 meV per atom in nine of ten, but about one magnetic run in fifty ended in another state."}, "notes": ["The moments are spins alone, and a site's is that within a sphere whose radius is about 0.4 of its atom's shortest bond.", "A label such as La1 counts that element's sites, in the structure's order.", "The values with spin–orbit coupling rest on a further run, with no atom moved and the spins started along c. All the others leave it out.", "r²SCAN+rVV10 can give a metal moments that are too large, or that the real one lacks, and can choose the wrong order."], "caution": "Some of these results are doubtful; see the notes after them.", "values": {"magnetic_order": "ferromagnetic", "kind_of_order_is_decided_in_this_method": false, "net_moment_μB_per_formula_unit": 1.55, "magnetisation_T": 0.065, "site_moments_μB": {"La1": [0.26, -0.11], "La2": [0.16, 0.02]}, "spin_polarisation_at_fermi_level_percent": -24, "with_spin_orbit": {"sizes_of_spin_moments_μB": {"La": {"from": 0.01, "to": 0.24}}, "net_spin_moment_μB_per_formula_unit": 1.31}, "without_it_on_the_same_k_points": {"sizes_of_spin_moments_μB": {"La": {"from": 0.01, "to": 0.24}}, "net_spin_moment_μB_per_formula_unit": 1.3}, "list_of_orders": [{"order": "spins opposed in all of the La1–La2 pairs at 3.70 Å", "energy_meV_per_magnetic_atom": -8.6}, {"order": "parallel spins", "energy_meV_per_magnetic_atom": 0}, {"order": "spins opposed in 2/3 of the La1–La2 pairs at 3.70 Å", "energy_meV_per_magnetic_atom": 5.1}, {"order": "no moments", "energy_meV_per_magnetic_atom": 34}]}, "structure": {"cell": {"a": 8.734, "c": 4.211}, "sites": [["La", "3f", 0.4131, 0, 0], ["La", "3g", 0.7613, 0, 0.5], ["Rh", "1a", 0, 0, 0], ["Sb", "2d", "1/3", "2/3", 0.5]], "relaxed_in": "r²SCAN+rVV10", "starting_structure": "a calculated one from the Alexandria database"}, "ground_state": {"method": "r²SCAN+rVV10", "program": "dft", "energy_above_hull_meV_per_atom": 42}, "notes_on_the_results": {"notes": ["By their coarse meshes of k-points, the list's energies can be several meV off.", "The polarisation is averaged over about 0.1 eV, and is negative since it favours the minority spin.", "The magnetic order is undecided, since the runs disagree on how the lowest states rank. The values are for one of them.", "This is the lowest state found from eight collinear starts. The list's distances and energies, per magnetic atom, are from rougher runs with fewer k-points, on the structure relaxed from parallel spins. With the two compared states relaxed and with the full k-points, the lowest of them no longer lies lower. The atoms that count as magnetic here are half of the La.", "In its magnetic order, a distortion strains the crystal by up to 0.5% and shifts atoms by up to 0.06 Å, which is averaged out in the structure that is given."]}}